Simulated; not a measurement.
{"material": "amorphous Ti₀.₉Hf₀.₁O₂ on GaN", "family": "amorphous insulators on GaN and silicon carbide", "design": {"channel": "GaN", "host": "Ti", "guest": "Hf", "share": 0.1, "nitrogen": 0}, "what": "one cell of amorphous Ti₀.₉Hf₀.₁O₂", "formula": "Hf3Ti31O68", "method": "Quenched from the melt with the learned potential PET-MAD, which also gave the vibrations, and relaxed with its cell in r²SCAN (our DFT code). The gap with vibrations is from one snapshot, so its difference from the gap at rest is noisy. A gap is at Γ. It passes over one filled level for every 20 anions, and up to as many empty ones that are spread over fewer than ten atoms. The number of empty levels that are passed over is 0 in r²SCAN, 0 in HSE06, and in dielectric-dependent PBE0 0 at rest and 3 in the snapshot. So those four gaps may not all end on the same level. With no empty level passed over in each, and the same filled ones, the gaps would be 3.32, 4.51, 5.00 and 4.64 eV. Our DFT code is version 0.2.0, and VASP is version 6.6.1, in our patched build r10. PET-MAD gives forces in two ways, as the gradient of its energy and by a quicker direct prediction, which needn't agree with it. This cell was quenched with the gradient, and the glasses in the method's own check against measurements with the direct forces. The optical permittivity is from r²SCAN in VASP.", "check_against_measurements": {"summary": "Barriers for holes were compared with 18 photoemission values from three groups, mostly of simple oxides on GaN. A change of insulator within one group's values was 0.63 eV off, against 1.03 eV for predicting no change, but among the metal oxides alone it was hardly better than predicting no change. Barriers for electrons failed the same check (1.6 eV off, no better than no change), and oxynitrides, the interface's own dipole and the other properties are unchecked.", "properties": {"barrier for holes": {"bar": "missed, with an error in a change of 0.63 eV, where 0.5 was allowed and predicting no change gives 1.03", "least_change_taken_as_resolved": "0.65 eV"}}, "failed": {"barrier for electrons": "an error in a change of 1.63 eV, against a bar of 0.50 and 1.60 for predicting no change"}}, "known_limit": "Against 12 measured cases on GaN and SiC, ten of this method's conduction edges were within about 0.8 eV, as often high as low. MgO's was about 3 eV too low, and that of an oxide of Al and Ti 1.5 eV too high. So a change in the barrier for electrons between insulators was no better than predicting none.", "caveats": ["By our own rule, a cell is partly crystallised if its cations' strongest Bragg peak is over half a perfect crystal's. Glassy ones have 0.15 to 0.4 of it, and some lie between.", "The hybrid's gaps of these glasses can miss those of real films by about 2 eV either way. Silica's is 9.9 eV against a measured 8.9 (Afanas'ev and Stesmans, 2000), and MgO's barriers on GaN are 2.3 eV for holes and 0.1 for electrons, against a measured 1.2 and 2.8 (Supardan and colleagues, 2019)."], "quench_ps": 13.8, "partly_crystallised": false, "density_g_cm3": 3.764, "optical_permittivity_zz": 4.511, "gap_ev": {"r2scan": 3.323, "hse06": 4.507, "dielectric_dependent_pbe0": 5.001, "dielectric_dependent_pbe0_with_vibrations": 4.815}, "cations": {"Hf": {"anions_around": 6.0, "median_bond_angstrom": 2.076}, "Ti": {"anions_around": 5.323, "median_bond_angstrom": 1.934}}, "largest_force_left_ev_angstrom": 0.018, "structure_from_learned_potential": {"lattice_angstrom": [[11.123, 0.0, 0.0], [0.0, 11.123, 0.0], [0.0, 0.0, 11.123]], "sites_fractional": [["O", 0.2389, 0.2734, 0.4788], ["Ti", 0.4825, 0.7933, 0.2515], ["Ti", 0.0337, 0.092, 0.8228], ["O", 0.9633, 0.9489, 0.8949], ["Ti", 0.6537, 0.1944, 0.9415], ["O", 0.8346, 0.748, 0.7755], ["O", 0.7945, 0.3182, 0.3201], ["Ti", 0.7899, 0.2611, 0.6993], ["O", 0.6696, 0.3566, 0.65], ["O", 0.0618, 0.8434, 0.1547], ["Ti", 0.3933, 0.3021, 0.3897], ["O", 0.7211, 0.9717, 0.6062], ["O", 0.9746, 0.9252, 0.6518], ["O", 0.6361, 0.9016, 0.7971], ["O", 0.7755, 0.2981, 0.8666], ["Ti", 0.269, 0.8556, 0.8519], ["O", 0.1279, 0.2571, 0.2133], ["O", 0.3598, 0.2338, 0.7769], ["Ti", 0.6989, 0.928, 0.1278], ["O", 0.476, 0.5095, 0.0096], ["O", 0.5679, 0.0292, 0.4527], ["Ti", 0.6797, 0.6307, 0.3553], ["O", 0.4094, 0.7471, 0.8553], ["O", 0.081, 0.6226, 0.2506], ["O", 0.4891, 0.8508, 0.6221], ["O", 0.5669, 0.749, 0.3856], ["O", 0.1817, 0.5315, 0.4246], ["O", 0.5285, 0.9543, 0.1861], ["O", 0.3917, 0.9149, 0.3509], ["O", 0.6386, 0.6751, 0.9145], ["Ti", 0.1009, 0.2936, 0.0543], ["Ti", 0.8307, 0.415, 0.9852], ["Ti", 0.3012, 0.0872, 0.7218], ["O", 0.5941, 0.6358, 0.6818], ["O", 0.7595, 0.5479, 0.0518], ["O", 0.3473, 0.6881, 0.2922], ["O", 0.3538, 0.4246, 0.2969], ["Ti", 0.4944, 0.0606, 0.3116], ["O", 0.7792, 0.1905, 0.5242], ["Ti", 0.5944, 0.6085, 0.0827], ["O", 0.6454, 0.5266, 0.4726], ["O", 0.4601, 0.7161, 0.0969], ["O", 0.4862, 0.4127, 0.7503], ["O", 0.8608, 0.5148, 0.8556], ["O", 0.9305, 0.3261, 0.6337], ["Ti", 0.9898, 0.9196, 0.3044], ["Ti", 0.3663, 0.8717, 0.5102], ["O", 0.5132, 0.2567, 0.9685], ["O", 0.5296, 0.2401, 0.2926], ["Ti", 0.6861, 0.2445, 0.2327], ["Ti", 0.8893, 0.3222, 0.457], ["O", 0.8764, 0.1122, 0.7616], ["Ti", 0.2593, 0.5617, 0.2746], ["Ti", 0.1652, 0.1783, 0.3461], ["O", 0.6567, 0.7711, 0.1789], ["Ti", 0.7405, 0.0494, 0.4551], ["O", 0.9685, 0.6999, 0.0029], ["O", 0.9812, 0.4051, 0.0464], ["Ti", 0.5602, 0.9919, 0.6712], ["Ti", 0.8145, 0.659, 0.908], ["O", 0.1306, 0.1767, 0.6996], ["O", 0.8694, 0.9713, 0.404], ["O", 0.2245, 0.7708, 0.9921], ["O", 0.0263, 0.2347, 0.4431], ["Ti", 0.3463, 0.6331, 0.9811], ["Ti", 0.227, 0.5732, 0.5717], ["O", 0.8453, 0.6681, 0.3659], ["O", 0.1852, 0.0067, 0.8351], ["Hf", 0.828, 0.9248, 0.7527], ["O", 0.047, 0.8069, 0.4069], ["Ti", 0.9984, 0.6248, 0.4084], ["Ti", 0.1099, 0.3013, 0.5947], ["O", 0.3886, 0.5469, 0.5704], ["Hf", 0.3881, 0.3773, 0.9029], ["Ti", 0.5606, 0.7497, 0.7895], ["Ti", 0.5449, 0.5032, 0.603], ["O", 0.442, 0.1072, 0.6181], ["O", 0.1025, 0.0313, 0.3239], ["O", 0.6112, 0.5438, 0.2312], ["O", 0.6241, 0.1531, 0.7574], ["Ti", 0.5096, 0.2616, 0.6789], ["O", 0.3376, 0.1461, 0.3278], ["O", 0.1686, 0.4364, 0.653], ["Ti", 0.934, 0.8704, 0.0347], ["O", 0.2958, 0.5331, 0.8702], ["O", 0.6955, 0.0826, 0.2722], ["O", 0.0366, 0.1764, 0.9574], ["O", 0.4815, 0.329, 0.5257], ["Hf", 0.1057, 0.8317, 0.5858], ["O", 0.2725, 0.7456, 0.5233], ["O", 0.1856, 0.7794, 0.7447], ["O", 0.9474, 0.4696, 0.4394], ["O", 0.2418, 0.3228, 0.9926], ["O", 0.7265, 0.2885, 0.0795], ["O", 0.6726, 0.0503, 0.0137], ["O", 0.8655, 0.948, 0.171], ["Ti", 0.1043, 0.6915, 0.0988], ["O", 0.7797, 0.8379, 0.9986], ["O", 0.2479, 0.9688, 0.5792], ["O", 0.2358, 0.5745, 0.103], ["O", 0.396, 0.9761, 0.7962], ["O", 0.0586, 0.6548, 0.5707]]}, "structure_after_r2scan": {"lattice_angstrom": [[10.772, -0.182, 0.017], [-0.182, 11.248, 0.156], [0.017, 0.156, 11.317]], "sites_fractional": [["O", 0.2455, 0.2654, 0.4828], ["Ti", 0.4786, 0.7965, 0.2385], ["Ti", 0.0363, 0.0913, 0.8376], ["O", 0.9502, 0.9431, 0.8958], ["Ti", 0.655, 0.195, 0.9369], ["O", 0.7966, 0.7515, 0.7874], ["O", 0.8029, 0.3094, 0.3102], ["Ti", 0.7931, 0.2557, 0.6983], ["O", 0.6816, 0.3575, 0.6451], ["O", 0.0562, 0.8406, 0.1577], ["Ti", 0.4009, 0.3004, 0.3898], ["O", 0.7119, 0.977, 0.61], ["O", 0.9691, 0.9008, 0.6411], ["O", 0.6373, 0.9111, 0.8148], ["O", 0.7888, 0.295, 0.8629], ["Ti", 0.2757, 0.8552, 0.8501], ["O", 0.1361, 0.2635, 0.2147], ["O", 0.3592, 0.2407, 0.7619], ["Ti", 0.6951, 0.9428, 0.1382], ["O", 0.4656, 0.4922, 0.0207], ["O", 0.5558, 0.0065, 0.4393], ["Ti", 0.681, 0.6509, 0.3604], ["O", 0.4192, 0.7522, 0.859], ["O", 0.0765, 0.6201, 0.2489], ["O", 0.498, 0.8535, 0.635], ["O", 0.5322, 0.7406, 0.4088], ["O", 0.1776, 0.5327, 0.4207], ["O", 0.5082, 0.9577, 0.1675], ["O", 0.3824, 0.9061, 0.3387], ["O", 0.632, 0.6555, 0.9224], ["Ti", 0.1005, 0.2853, 0.0572], ["Ti", 0.8357, 0.4097, 0.9803], ["Ti", 0.2888, 0.086, 0.7073], ["O", 0.5953, 0.641, 0.6834], ["O", 0.7606, 0.5359, 0.052], ["O", 0.3419, 0.6828, 0.2783], ["O", 0.3531, 0.4219, 0.2999], ["Ti", 0.4825, 0.0529, 0.3024], ["O", 0.7732, 0.1887, 0.5186], ["Ti", 0.5899, 0.5845, 0.0803], ["O", 0.6582, 0.5419, 0.4752], ["O", 0.4791, 0.7114, 0.0923], ["O", 0.4976, 0.4169, 0.7465], ["O", 0.8646, 0.5198, 0.8563], ["O", 0.9359, 0.3231, 0.629], ["Ti", 0.9834, 0.9175, 0.3066], ["Ti", 0.4277, 0.8335, 0.4865], ["O", 0.5099, 0.2546, 0.9588], ["O", 0.5336, 0.2397, 0.2902], ["Ti", 0.6898, 0.2375, 0.225], ["Ti", 0.8823, 0.3269, 0.4549], ["O", 0.884, 0.1068, 0.7562], ["Ti", 0.2536, 0.5537, 0.2678], ["Ti", 0.1616, 0.1818, 0.3489], ["O", 0.6536, 0.8073, 0.2398], ["Ti", 0.7312, 0.0429, 0.4604], ["O", 0.9652, 0.7039, 0.003], ["O", 0.9875, 0.4015, 0.0429], ["Ti", 0.5459, 0.9953, 0.6992], ["Ti", 0.813, 0.6528, 0.9161], ["O", 0.1277, 0.1801, 0.7092], ["O", 0.857, 0.9625, 0.4037], ["O", 0.228, 0.7682, 0.9915], ["O", 0.027, 0.2501, 0.4399], ["Ti", 0.3471, 0.6314, 0.9781], ["Ti", 0.2294, 0.5758, 0.5635], ["O", 0.8489, 0.6876, 0.3634], ["O", 0.1842, 0.0064, 0.8392], ["Hf", 0.8299, 0.9258, 0.7433], ["O", 0.0584, 0.811, 0.4048], ["Ti", 0.0028, 0.6292, 0.4097], ["Ti", 0.1137, 0.3002, 0.5948], ["O", 0.3962, 0.5488, 0.5622], ["Hf", 0.3872, 0.3742, 0.8893], ["Ti", 0.582, 0.7495, 0.7955], ["Ti", 0.552, 0.5096, 0.6039], ["O", 0.4506, 0.1121, 0.6174], ["O", 0.0912, 0.0382, 0.3238], ["O", 0.6178, 0.5657, 0.2386], ["O", 0.6286, 0.1584, 0.7608], ["Ti", 0.513, 0.2642, 0.6733], ["O", 0.335, 0.1436, 0.3306], ["O", 0.1746, 0.4358, 0.6466], ["Ti", 0.9243, 0.8718, 0.0416], ["O", 0.303, 0.5359, 0.8664], ["O", 0.6866, 0.0762, 0.2647], ["O", 0.0267, 0.1632, 0.9757], ["O", 0.4891, 0.3358, 0.5222], ["Hf", 0.122, 0.8387, 0.5789], ["O", 0.2884, 0.7494, 0.5261], ["O", 0.1902, 0.7849, 0.7432], ["O", 0.9294, 0.4799, 0.4398], ["O", 0.2366, 0.3144, 0.9781], ["O", 0.725, 0.2898, 0.0725], ["O", 0.6775, 0.0562, 0.0157], ["O", 0.8711, 0.9653, 0.1674], ["Ti", 0.1025, 0.6947, 0.1002], ["O", 0.7639, 0.8259, 0.0329], ["O", 0.2336, 0.9904, 0.5888], ["O", 0.2289, 0.5712, 0.0979], ["O", 0.3976, 0.9826, 0.7955], ["O", 0.0668, 0.6557, 0.5662]]}, "run_times": ["r²SCAN and HSE06 on the channel's crystal in our DFT code (4 atoms): 11 s on 16 vCPUs (Intel Xeon).", "melt and quench of the insulator on the channel with PET-MAD, 10 runs (288 atoms): 670 to 1,831 s each on 16 vCPUs (AMD EPYC, Intel Xeon).", "r²SCAN relaxation of the stack in our DFT code, 10 runs (378 atoms): 423 to 1,673 s each on 16 vCPUs (Intel Xeon).", "melt, quench and vibrations of the glass with PET-MAD, on its energy's gradient, 6 runs (102 atoms): 3,449 to 3,551 s each on 4 vCPUs (AMD EPYC).", "r²SCAN relaxation of the glass in our DFT code, 6 runs (102 atoms): 128 to 396 s each on 16 vCPUs (AMD EPYC, Intel Xeon).", "levels of the glass in our DFT code, once with HSE06 and twice with dielectric-dependent PBE0, 6 runs (102 atoms): 291 to 776 s each on 16 vCPUs (AMD EPYC, Intel Xeon)."]}